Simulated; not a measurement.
{"formula": "C13H13AgN4O3S", "space_group": "P-1", "property": "electric field gradients and quadrupole couplings", "method": {"name": "r²SCAN+rVV10", "program": "dft", "known_error": "In our tests on 74 crystals, 83 quadrupole couplings of various elements lay typically 10% from the measured ones, and within 25% four times in five, though small ones can be far off."}, "notes": ["The gradients are for atoms at rest. Vzz is the tensor's principal value of largest size. A coupling is the size of eQVzz/h, for the isotope's tabulated quadrupole moment Q (Stone, IAEA, INDC(NDS)-0833, 2021). A site's number counts its element's sites in the structure's order.", "Our tests had no ²H, and no ¹⁴N in a molecule. Where water or a CH₃, NH₃ or NH₄ group turns, a measured coupling is an average, and can be far smaller.", "The remaining notes are on the crystal's structure and ground state.", "r²SCAN+rVV10 puts Cu's and Ag's filled d levels too high, so such a compound's gap is typically 0.6 to 1.1 eV too narrow, and can close."], "caution": "Some of these results are doubtful; see the notes after them.", "values": {"sites": {"Ag": {"Vzz_1e21_V_per_m2": -20.5, "asymmetry": 0.38}, "C1": {"Vzz_1e21_V_per_m2": 2.58, "asymmetry": 0.3}, "C2": {"Vzz_1e21_V_per_m2": 3.52, "asymmetry": 0.79}, "C3": {"Vzz_1e21_V_per_m2": 3.94, "asymmetry": 0.1}, "C4": {"Vzz_1e21_V_per_m2": 3.56, "asymmetry": 0.13}, "C5": {"Vzz_1e21_V_per_m2": 3.21, "asymmetry": 0.87}, "C6": {"Vzz_1e21_V_per_m2": 3.03, "asymmetry": 0.06}, "C7": {"Vzz_1e21_V_per_m2": 3.14, "asymmetry": 0.06}, "C8": {"Vzz_1e21_V_per_m2": 3.37, "asymmetry": 0.9}, "C9": {"Vzz_1e21_V_per_m2": 4.17, "asymmetry": 0.09}, "C10": {"Vzz_1e21_V_per_m2": 3.29, "asymmetry": 0.74}, "C11": {"Vzz_1e21_V_per_m2": 1.47, "asymmetry": 0.28}, "C12": {"Vzz_1e21_V_per_m2": 2.55, "asymmetry": 0.33}, "C13": {"Vzz_1e21_V_per_m2": 3.54, "asymmetry": 0.14}, "O1": {"Vzz_1e21_V_per_m2": 12.6, "asymmetry": 0.2, "isotope": "17O", "quadrupole_coupling_size_MHz": 7.79, "highest_NQR_line_MHz": 2.32}, "O2": {"Vzz_1e21_V_per_m2": 12.2, "asymmetry": 0.15, "isotope": "17O", "quadrupole_coupling_size_MHz": 7.52, "highest_NQR_line_MHz": 2.25}, "O3": {"Vzz_1e21_V_per_m2": 12.2, "asymmetry": 0.12, "isotope": "17O", "quadrupole_coupling_size_MHz": 7.53, "highest_NQR_line_MHz": 2.25}, "N1": {"Vzz_1e21_V_per_m2": -6.53, "asymmetry": 0.24, "Vzz_axis": "at 59° to its shortest bond (to C)", "isotope": "14N", "quadrupole_coupling_size_MHz": 3.23, "highest_NQR_line_MHz": 2.62}, "N2": {"Vzz_1e21_V_per_m2": -10.3, "asymmetry": 0.1, "Vzz_axis": "at 41° to its shortest bond (to C)", "isotope": "14N", "quadrupole_coupling_size_MHz": 5.07, "highest_NQR_line_MHz": 3.93}, "N3": {"Vzz_1e21_V_per_m2": -6.52, "asymmetry": 0.2, "Vzz_axis": "at 59° to its shortest bond (to C)", "isotope": "14N", "quadrupole_coupling_size_MHz": 3.22, "highest_NQR_line_MHz": 2.58}, "N4": {"Vzz_1e21_V_per_m2": -9.83, "asymmetry": 0.13, "Vzz_axis": "at 40° to its shortest bond (to C)", "isotope": "14N", "quadrupole_coupling_size_MHz": 4.86, "highest_NQR_line_MHz": 3.8}, "H1": {"Vzz_1e21_V_per_m2": 2.68, "asymmetry": 0.05, "isotope": "2H", "quadrupole_coupling_size_MHz": 0.185, "highest_NQR_line_MHz": 0.141}, "H2": {"Vzz_1e21_V_per_m2": 2.66, "asymmetry": 0.07, "isotope": "2H", "quadrupole_coupling_size_MHz": 0.184, "highest_NQR_line_MHz": 0.141}, "H3": {"Vzz_1e21_V_per_m2": 2.84, "asymmetry": 0.06, "isotope": "2H", "quadrupole_coupling_size_MHz": 0.196, "highest_NQR_line_MHz": 0.15}, "H4": {"Vzz_1e21_V_per_m2": 2.64, "asymmetry": 0.06, "isotope": "2H", "quadrupole_coupling_size_MHz": 0.182, "highest_NQR_line_MHz": 0.139}, "H5": {"Vzz_1e21_V_per_m2": 2.91, "asymmetry": 0.04, "isotope": "2H", "quadrupole_coupling_size_MHz": 0.201, "highest_NQR_line_MHz": 0.153}, "H6": {"Vzz_1e21_V_per_m2": 2.84, "asymmetry": 0.03, "isotope": "2H", "quadrupole_coupling_size_MHz": 0.196, "highest_NQR_line_MHz": 0.149}, "H7": {"Vzz_1e21_V_per_m2": 2.78, "asymmetry": 0.05, "isotope": "2H", "quadrupole_coupling_size_MHz": 0.192, "highest_NQR_line_MHz": 0.147}, "H8": {"Vzz_1e21_V_per_m2": 2.66, "asymmetry": 0.06, "isotope": "2H", "quadrupole_coupling_size_MHz": 0.184, "highest_NQR_line_MHz": 0.141}, "H9": {"Vzz_1e21_V_per_m2": 2.76, "asymmetry": 0.04, "isotope": "2H", "quadrupole_coupling_size_MHz": 0.191, "highest_NQR_line_MHz": 0.145}, "H10": {"Vzz_1e21_V_per_m2": 2.78, "asymmetry": 0.07, "isotope": "2H", "quadrupole_coupling_size_MHz": 0.192, "highest_NQR_line_MHz": 0.147}, "H11": {"Vzz_1e21_V_per_m2": 2.7, "asymmetry": 0.05, "isotope": "2H", "quadrupole_coupling_size_MHz": 0.186, "highest_NQR_line_MHz": 0.142}, "H12": {"Vzz_1e21_V_per_m2": 2.69, "asymmetry": 0.03, "isotope": "2H", "quadrupole_coupling_size_MHz": 0.186, "highest_NQR_line_MHz": 0.141}, "H13": {"Vzz_1e21_V_per_m2": 2.84, "asymmetry": 0.02, "isotope": "2H", "quadrupole_coupling_size_MHz": 0.196, "highest_NQR_line_MHz": 0.148}, "S": {"Vzz_1e21_V_per_m2": 0.67, "asymmetry": 0.35, "isotope": "33S", "quadrupole_coupling_size_MHz": 1.12, "highest_NQR_line_MHz": 0.571}}}, "structure": {"cell": {"a": 7.561, "b": 9.616, "c": 9.992, "alpha": 100.94, "beta": 90.21, "gamma": 104.96}, "sites": [["Ag", "2i", 0.1649, 0.0363, 0.4192], ["C", "2i", 0.0067, 0.2512, 0.1043], ["C", "2i", 0.0199, 0.1562, 0.192], ["C", "2i", 0.1183, 0.3948, 0.135], ["C", "2i", 0.1194, 0.7985, 0.0155], ["C", "2i", 0.1769, 0.7397, 0.4898], ["C", "2i", 0.2098, 0.6461, 0.5709], ["C", "2i", 0.2351, 0.4384, 0.2514], ["C", "2i", 0.2385, 0.3379, 0.3333], ["C", "2i", 0.3276, 0.7034, 0.6858], ["C", "2i", 0.3748, 0.9403, 0.6274], ["C", "2i", 0.4046, 0.2988, 0.881], ["C", "2i", 0.4155, 0.8533, 0.7142], ["C", "2i", 0.4567, 0.0862, 0.1683], ["O", "2i", 0.1235, 0.1453, 0.7207], ["O", "2i", 0.1618, 0.4094, 0.787], ["O", "2i", 0.3674, 0.3139, 0.6267], ["N", "2i", 0.1329, 0.1985, 0.3034], ["N", "2i", 0.2369, 0.9247, 0.0328], ["N", "2i", 0.2561, 0.8852, 0.5195], ["N", "2i", 0.3478, 0.9561, 0.1507], ["H", "2i", 0.0623, 0.9567, 0.8285], ["H", "2i", 0.0835, 0.7002, 0.3997], ["H", "2i", 0.1132, 0.4695, 0.0673], ["H", "2i", 0.1105, 0.7274, 0.0899], ["H", "2i", 0.1433, 0.5298, 0.5464], ["H", "2i", 0.323, 0.2724, 0.9667], ["H", "2i", 0.3248, 0.5484, 0.2804], ["H", "2i", 0.3261, 0.3665, 0.4259], ["H", "2i", 0.3495, 0.6314, 0.752], ["H", "2i", 0.437, 0.0575, 0.6465], ["H", "2i", 0.4508, 0.1567, 0.0957], ["H", "2i", 0.484, 0.2192, 0.8505], ["H", "2i", 0.4953, 0.4094, 0.9079], ["S", "2i", 0.2522, 0.2923, 0.7426]], "relaxed_in": "r²SCAN+rVV10", "starting_structure": "a measured one from the Crystallography Open Database"}, "ground_state": {"method": "r²SCAN+rVV10", "program": "dft", "energy_above_hull_meV_per_atom": 281, "magnetic_order": "none"}, "notes_on_the_results": {"notes": ["By Löwdin's projections, N1's p orbital along the axis of Vzz holds 1.55 electrons, and the two across it 1.19 each on average; N2's p orbital along the axis of Vzz holds 1.56 electrons, and the two across it 1.09 each on average; N4's p orbital along the axis of Vzz holds 1.55 electrons, and the two across it 1.10 each on average. These counts move charge from anions to cations, so they compare only between sites with like neighbours, and to about 0.03 electron. In our tests such counts followed large changes of a gradient, but not always those of about 10%.", "Where the asymmetry is near 1, Vzz's sign and axis say little."]}, "run_times": {"this_property": ["r²SCAN+rVV10 single point with electric field gradients (70 atoms, 60 k-points): 33 s on 16 vCPUs (AMD EPYC).", "r²SCAN+rVV10 single point (70 atoms, 60 k-points): 56 s on 16 vCPUs (AMD EPYC).", "Together these used 24 vCPU-minutes."]}}